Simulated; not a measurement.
{"formula": "LaScGe2O7", "space_group": "C2", "property": "Raman spectrum", "method": {"name": "harmonic modes at Γ, from force constants, Born charges and Raman tensors by perturbation theory in r²SCAN, with Placzek's formula for a powder's areas at 532 nm and 300 K, off resonance", "program": "The DFT code, with our own scripts for the modes, their symmetries and their areas", "known_error": "In our tests on 40 insulators, half of 110 measured Raman lines were met within 1.4%, and nine in ten within 7%; the line of largest area was the one that is measured strongest in 8 of 10 crystals (whose spectra we took from memory), and no efficiency was set against a measured one."}, "notes": ["Strongest means of largest area. Widths aren't calculated, and a narrow line may stand taller.", "Only a few kinds of bond are examined in naming a mode's motion, so it may also stretch others.", "Stability away from Γ wasn't calculated.", "The remaining notes are on the crystal's structure and ground state.", "The gap in r²SCAN is typically 20 to 30% too narrow, by our tests."], "caution": "Some of these results are doubtful; see the notes after them.", "structure": {"cell": {"a": 7.082, "b": 8.912, "c": 4.857, "beta": 100.08}, "sites": [["La", "2a", 0, 0, 0], ["Sc", "2a", 0, 0.5963, 0], ["Ge", "4c", 0.2228, 0.2788, 0.4229], ["O", "2b", 0, 0.2075, 0.5], ["O", "4c", 0.115, 0.7853, 0.2654], ["O", "4c", 0.1969, 0.4443, 0.228], ["O", "4c", 0.2242, 0.6298, 0.7859]], "relaxed_in": "r²SCAN", "starting_structure": "a calculated one from the Alexandria database"}, "values": {"lines_allowed_by_symmetry": 30, "strongest_line_cm-1": 825, "strongest_line_percent_of_area": 15, "strongest_line_efficiency_1e-9_per_cm_per_sr": 56, "total_efficiency_1e-9_per_cm_per_sr": 370, "lines": [{"frequency_cm-1": 82, "symmetry": "B", "area_percent_of_strongest": 7, "kinetic_energy_and_motion": "La 61%, O 16%"}, {"frequency_cm-1": 116, "symmetry": "B", "area_percent_of_strongest": 4, "kinetic_energy_and_motion": "O 60%, Ge 29%"}, {"frequency_cm-1": 134, "symmetry": "A", "area_percent_of_strongest": 42, "kinetic_energy_and_motion": "La 37%, O 36%, Ge 22%"}, {"frequency_cm-1": 147, "symmetry": "B", "area_percent_of_strongest": 1, "kinetic_energy_and_motion": "O 48%, La 33%, Ge 18%"}, {"frequency_cm-1": 167, "symmetry": "B", "area_percent_of_strongest": 9, "kinetic_energy_and_motion": "O 60%, Ge 20%, La 17%"}, {"frequency_cm-1": 171, "symmetry": "A", "area_percent_of_strongest": 28, "kinetic_energy_and_motion": "O 63%, Ge 30%; bends Ge₂O₇ groups"}, {"frequency_cm-1": 211, "symmetry": "A", "area_percent_of_strongest": 9, "kinetic_energy_and_motion": "O 65%, Ge 24%; bends Ge₂O₇ groups"}, {"frequency_cm-1": 224, "symmetry": "B", "area_percent_of_strongest": 5, "kinetic_energy_and_motion": "O 40%, Sc 37%, Ge 22%"}, {"frequency_cm-1": 231, "symmetry": "A", "area_percent_of_strongest": 14, "kinetic_energy_and_motion": "O 57%, Ge 27%, La 16%; turns Ge₂O₇ groups"}, {"frequency_cm-1": 269, "symmetry": "B", "area_percent_of_strongest": 15, "kinetic_energy_and_motion": "O 47%, Sc 35%, Ge 17%"}, {"frequency_cm-1": 283, "symmetry": "A", "area_percent_of_strongest": 12, "kinetic_energy_and_motion": "Sc 53%, O 34%; stretches Sc–O"}, {"frequency_cm-1": 285, "symmetry": "B", "area_percent_of_strongest": 16, "kinetic_energy_and_motion": "O 84%; bends Ge₂O₇ groups"}, {"frequency_cm-1": 299, "symmetry": "A", "area_percent_of_strongest": 9, "kinetic_energy_and_motion": "O 60%, Ge 26%; bends Ge₂O₇ groups"}, {"frequency_cm-1": 315, "symmetry": "B", "area_percent_of_strongest": 33, "kinetic_energy_and_motion": "O 92%; bends Ge₂O₇ groups"}, {"frequency_cm-1": 320, "symmetry": "B", "area_percent_of_strongest": 17, "kinetic_energy_and_motion": "O 56%, Ge 22%, Sc 22%; stretches Sc–O"}, {"frequency_cm-1": 331, "symmetry": "A", "area_percent_of_strongest": 13, "kinetic_energy_and_motion": "O 79%, Ge 19%; bends Ge₂O₇ groups"}, {"frequency_cm-1": 356, "symmetry": "B", "area_percent_of_strongest": 16, "kinetic_energy_and_motion": "O 36%, Sc 33%, Ge 20%"}, {"frequency_cm-1": 367, "symmetry": "A", "area_percent_of_strongest": 21, "kinetic_energy_and_motion": "O 66%, Ge 24%; bends Ge₂O₇ groups"}, {"frequency_cm-1": 398, "symmetry": "A", "area_percent_of_strongest": 64, "kinetic_energy_and_motion": "O 89%; bends Ge₂O₇ groups"}, {"frequency_cm-1": 410, "symmetry": "B", "area_percent_of_strongest": 71, "kinetic_energy_and_motion": "O 78%; bends Ge₂O₇ groups"}, {"frequency_cm-1": 440, "symmetry": "A", "area_percent_of_strongest": 27, "kinetic_energy_and_motion": "O 62%, Ge 38%; stretches Ge–O symmetrically"}, {"frequency_cm-1": 462, "symmetry": "B", "area_percent_of_strongest": 9, "kinetic_energy_and_motion": "O 74%, Sc 17%; bends Ge₂O₇ groups"}, {"frequency_cm-1": 549, "symmetry": "A", "area_percent_of_strongest": 17, "kinetic_energy_and_motion": "O 97%; bends Ge₂O₇ groups"}, {"frequency_cm-1": 712, "symmetry": "B", "area_percent_of_strongest": 7, "kinetic_energy_and_motion": "O 88%; stretches Ge–O"}, {"frequency_cm-1": 720, "symmetry": "A", "area_percent_of_strongest": 16, "kinetic_energy_and_motion": "O 85%; stretches Ge–O antisymmetrically"}, {"frequency_cm-1": 740, "symmetry": "B", "area_percent_of_strongest": 17, "kinetic_energy_and_motion": "O 83%, Ge 17%; stretches Ge–O antisymmetrically"}, {"frequency_cm-1": 752, "symmetry": "B", "area_percent_of_strongest": 46, "kinetic_energy_and_motion": "O 88%; stretches Ge–O"}, {"frequency_cm-1": 773, "symmetry": "A", "area_percent_of_strongest": 21, "kinetic_energy_and_motion": "O 85%; stretches Ge–O antisymmetrically"}, {"frequency_cm-1": 825, "symmetry": "A", "area_percent_of_strongest": 100, "kinetic_energy_and_motion": "O 97%; stretches Ge–O symmetrically"}, {"frequency_cm-1": 845, "symmetry": "B", "area_percent_of_strongest": 7, "kinetic_energy_and_motion": "O 98%; stretches Ge–O antisymmetrically"}], "optical_modes_by_where_symmetry_allows_them": {"Raman and infrared": "14A + 16B"}, "mean_electronic_permittivity": 3.57}, "ground_state": {"method": "r²SCAN", "program": "dft", "energy_above_hull_meV_per_atom": 10, "magnetic_order": "none"}, "notes_on_the_results": {"notes": ["The line at 410 cm⁻¹ is 71% as strong as the strongest, so the calculation's error could make them change places.", "In the vibration at 825 cm⁻¹, with the largest move of an atom taken as 0.1 Å, the first-order changes of length include −0.01 to +0.10 Å for Ge–O (1.73 to 1.80 Å long, and changing most at 1.75), −0.08 to −0.06 Å for Sc–O (2.07 to 2.19 Å long, and changing most at 2.07) and −0.05 to −0.03 Å for La–O (2.35 to 2.63 Å long, and changing most at 2.37).", "For the three strongest lines, the sites with at least 15% of the kinetic energy are: O4 (37%), O2 (31%) and O3 (29%) in the A line at 825 cm⁻¹; O2 (43%) and O4 (25%) in the B line at 410 cm⁻¹; O3 (40%), O2 (23%) and O1 (19%) in the A line at 398 cm⁻¹. An element's sites are numbered in the structure's order.", "Polar modes are given at their transverse frequencies, with only the Raman area that is scattered within about 15 cm⁻¹ of those. Their longitudinal and oblique waves scatter at other frequencies, up to 862 cm⁻¹, and are left out of the lines, the total and the shares."]}, "run_times": {"this_property": ["r²SCAN DFPT Γ-point phonons, permittivity and Born charges with their ground state (11 atoms, 75 k-points, further k-points of its own for the field's response): 29 s on 16 vCPUs (AMD EPYC).", "r²SCAN DFPT Raman tensors and χ⁽²⁾ with their ground state (11 atoms, 36 k-points, 80-point k-mesh for the density and further k-points of its own for the field's response): 31 s on 16 vCPUs (AMD EPYC).", "Together these used 16 vCPU-minutes."]}}